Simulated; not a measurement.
{"formula": "BaPt2Bi2", "space_group": "P2_1/m", "property": "band gap", "method": {"name": "HSE06, without phonons or spin–orbit coupling", "program": "dft", "known_error": "In our tests HSE06 closed several narrow gaps, of up to 0.3 eV, and an optical one of 0.75 eV. A zero can also be false where the real crystal has a lower symmetry."}, "structure": {"cell": {"a": 4.999, "b": 4.86, "c": 10.697, "beta": 92.09}, "sites": [["Ba", "2e", 0.2358, 0.25, 0.2426], ["Pt", "2e", 0.2555, 0.25, 0.6239], ["Pt", "2e", 0.8236, 0.25, 0.0022], ["Bi", "2e", 0.3057, 0.25, 0.8831], ["Bi", "2e", 0.749, 0.25, 0.5022]], "relaxed_in": "r²SCAN+rVV10", "starting_structure": "a calculated one, made by putting other elements into a structure from the Materials Project or the Crystallography Open Database and relaxing it with the learned potential PET-OMat"}, "values": {"band_gap_eV": 0.0, "band_gap_with_spin_orbit_eV": null}, "ground_state": {"method": "r²SCAN+rVV10", "program": "dft", "energy_above_hull_meV_per_atom": 0, "band_gap_eV": 0.0, "band_gap_with_spin_orbit_eV": 0.0, "magnetic_order": "none"}, "notes_on_the_results": {"notes": ["HSE06 with spin–orbit coupling wasn't run, since so plain a metal would have no gap with it either."]}, "run_times": {"this_property": ["HSE06 single point with band energies (10 atoms, 64 k-points, bands at 8 k-points): 41 s on 16 vCPUs (AMD EPYC)."]}}